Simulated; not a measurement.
{"formula": "BaSrTi2O6", "space_group": "I4mm", "property": "surface energy and band edges", "of": {"face": "(0 0 1)", "terminations": ["BaSr0.5 (out of BaSr), with 2 O at 0.11 Å beneath it as cut", "0.5 Sr (out of BaSr), with 4 O at 1.89 Å beneath it as cut"]}, "method": {"name": "r²SCAN on a slab", "program": "dft"}, "notes": ["The cut shares one plane's atoms unevenly between the two sides, and a face that ends in a whole plane can have very different values.", "The cut breaks 19.3 Sr–O (2.72 to 2.90 Å), 12.9 Ba–O (2.77 Å) and 6.4 Ti–O (2.16 Å) bonds per nm², for the two new faces together.", "The slab's two sides differ, so its energy and stress are their means, and any pair of numbers is in the order of the terminations.", "The slab is bare and stoichiometric. A learned potential (PET-OMat) chose its cut.", "The remaining notes are on the crystal's structure and ground state.", "The gap in r²SCAN is typically 20 to 30% too narrow, by our tests."], "caution": "Some of these results are doubtful; see the notes after them.", "values": {"mean_surface_energy_J_per_m2": null, "ionisation_energy_eV": null, "electron_affinity_eV": null}, "structure": {"cell": {"a": 5.574, "c": 8.021}, "sites": [["Ba", "2a", 0, 0, 0], ["Sr", "2a", 0, 0, 0.4944], ["Ti", "4b", 0, 0.5, 0.2428], ["O", "4b", 0, 0.5, 0.0125], ["O", "8c", 0.2489, 0.2489, 0.2593]], "relaxed_in": "r²SCAN", "starting_structure": "an ordered model of a disordered alloy, made by putting other elements into a structure from the Materials Project or the Crystallography Open Database and relaxing it with the learned potential PET-OMat", "slab": {"atoms": 100, "thickness_A": 20.1, "surface_cell": {"a": 7.88, "b": 7.88, "gamma": 90.0}}}, "ground_state": {"method": "r²SCAN", "program": "dft", "energy_above_hull_meV_per_atom": 10, "magnetic_order": "none"}, "notes_on_the_results": {"notes": ["As cut, the slab has an electric field inside, from a polar cut or from charge that passes between its sides, and it wasn't relaxed. Another termination of this face needn't have one. Such a field tilts a slab's levels, and makes its energy depend on its thickness. So its figures are unreliable, and none is given as a value."], "on_the_method": {"known_error": "None applies, since it gives no value."}}, "run_times": {"this_property": ["The learned potential PET-OMat, first guess at the structure, which DFT may not use (10 atoms): 9 s on 4 vCPUs (Intel Xeon).", "The learned potential PET-OMat, screening and relaxations of candidate slabs, 4 runs (at most 128 atoms): from 44 s (1 face) to 7.4 min (12 faces) on 16 vCPUs (AMD EPYC), summing to 11 min.", "r²SCAN single point, 10 runs: from 20 s (50 atoms, 16 k-points, cell with vacuum) to 3.0 min (60 atoms, 70 k-points, cell with vacuum) on 16 vCPUs (AMD EPYC), summing to 10 min.", "r²SCAN single point, 7 runs: from 9 s (10 atoms, 112 k-points) to 39 s (40 atoms, 6 k-points, cell with vacuum) on 4 vCPUs (AMD EPYC), summing to 2.4 min.", "r²SCAN relaxation in a fixed cell, 4 runs (cell with vacuum): from 11 s (30 atoms, 9 k-points, 6 steps) to 32 s (60 atoms, 6 k-points, 8 steps) on 16 vCPUs (AMD EPYC), summing to 1.7 min.", "r²SCAN single point with band energies, 2 runs (cell with vacuum): 54 s (60 atoms, 12 k-points, bands at 22 k-points) and 55 s (50 atoms, 16 k-points, bands at 24 k-points) on 16 vCPUs (AMD EPYC).", "r²SCAN single point with band energies (10 atoms, 75 k-points, bands at 1 k-point): 5 s on 4 vCPUs (AMD EPYC).", "HSE06 single point with band energies (10 atoms, 75 k-points, bands at 2 k-points): 18 s on 16 vCPUs (AMD EPYC).", "HSE06 single point, 2 runs (cell with vacuum): 3.4 min (30 atoms, 9 k-points) and 9.2 min (40 atoms, 6 k-points) on 16 vCPUs (AMD EPYC).", "Together these used 10 vCPU-hours.", "These runs were for 4 cuts of its faces together."]}}